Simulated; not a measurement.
{"formula": "Ag3AuO2", "space_group": "R-3m", "property": "effective masses", "method": {"name": "r²SCAN without spin–orbit coupling or phonons, as the bare bands' conductivity masses, averaged over each edge's carriers at 300 K", "program": "The DFT code and BoltzTraP2 26.3.1"}, "notes": ["A carrier's mass is the harmonic mean over directions.", "The distance to the next band is the least at one k-point, among the states within 0.1 eV of the edge.", "Spin–orbit coupling on its heavy atoms can change the masses markedly.", "Coordinates of k are in the reciprocal axes of the conventional cell.", "The remaining notes are on the crystal's structure and ground state.", "r²SCAN puts Cu's and Ag's filled d levels too high, so such a compound's gap is typically 0.8 to 1.5 eV too narrow, and can close."], "caution": "Some of these results are doubtful; see the notes after them.", "values": {"electron_mass_mₑ": 1.1, "electron_masses_by_direction_mₑ": {"in the ab plane": 1.6, "along c": 0.68}, "electron_density_of_states_mass_mₑ": 2.5, "effective_density_of_conduction_states_at_300_K_per_cm3": 1e+20, "conduction_bottom_at": "near k = (0.12, 0.03, 0)", "distance_to_the_next_conduction_band_eV": 1.56, "hole_mass_mₑ": 0.61, "hole_masses_by_direction_mₑ": {"in the ab plane": 1.1, "along c": 0.33}, "hole_density_of_states_mass_mₑ": 1.3, "effective_density_of_valence_states_at_300_K_per_cm3": 3.8e+19, "valence_top_at": "Γ", "distance_to_the_next_valence_band_eV": 0.0}, "structure": {"cell": {"a": 7.059, "c": 7.408}, "sites": [["Ag", "9d", 0.5, 0, 0.5], ["Au", "3b", 0, 0, 0.5], ["O", "6c", 0, 0, 0.2296]], "relaxed_in": "r²SCAN", "starting_structure": "a calculated one, made by putting other elements into a structure from the Materials Project or the Crystallography Open Database and relaxing it with the learned potential PET-OMat"}, "ground_state": {"method": "r²SCAN", "program": "dft", "energy_above_hull_meV_per_atom": 21, "magnetic_order": "none"}, "notes_on_the_results": {"notes": ["Two bands meet at the valence top.", "The gap of these bands, 0.67 eV, is well under HSE06's with spin–orbit coupling, 1.62, so their edges may be other states than the real ones, or have other shapes."], "on_the_method": {"known_error": "These bands' gap is far from HSE06's, which our tests don't cover, and a light band's mass can then be off by a factor of two or more."}}, "run_times": {"this_property": ["r²SCAN single point with band energies, 7 runs (6 atoms, 250 k-points): from 7 s (bands at 1 k-point) to 18 s (bands at 320 k-points) on 4 vCPUs (AMD EPYC), summing to 82 s.", "BoltzTraP2, band interpolation and Boltzmann transport (6 atoms, 3 bands, 537 irreducible k-points): 30 s on 4 vCPUs (AMD EPYC).", "Together these used 7.5 vCPU-minutes."]}}